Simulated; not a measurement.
{"formula": "BaSrMg2Si2", "space_group": "P4mm", "property": "lattice thermal conductivity", "of": {"temperature_K": 600}, "method": {"name": "the phonons' Boltzmann equation with three-phonon, four-phonon and isotope scattering but none by electrons, and wave-like tunnelling between branches, on forces from r²SCAN", "program": "The DFT code, phono3py 4.13 and FourPhonon 1.3, with our own scripts for the force constants", "known_error": "In our test of r²SCAN near 300 K on 44 crystals that are bonded in three dimensions, it lay typically 13% above single crystals' measured values and 50% above polycrystals', and one in ten was off by a factor of 2. None of those was a metal or a magnet, or held hydrogen."}, "notes": ["Ba and Sr are ordered here on sites with like surroundings, over which a real sample may mix them at random. The conductivity is the ordered model's. Scattering by disorder is left out, so the disordered alloy's may be several times lower, above all where it mixes unlike masses.", "The conductivity is a mean over directions, for the perfect lattice as it is at 0 K, whether or not that survives to this temperature.", "The force constants were fitted to the forces in 156 randomly displaced supercells, without the long-range forces of Born charges, which need a gap.", "In r²SCAN the crystal has no gap, or one of under 0.1 eV. Heat that electrons carry, which is most of a good metal's, is left out, and so is their scattering of phonons. In our test, InAs, InSb and black phosphorus, whose calculated gaps are under 0.1 eV, came within 13% of their measured conductivities. Cu, TiC and θ-TaN came within 15% of the lattice's part in published calculations that have that scattering, but W was 4 times as high. Al was about 2 to 3.5 times as high as published even without it. TiN, HfN, TaC and NbC, which were checked for their high values, were 4 to 9 times as high as published lattice parts.", "The strongest bonds set the cubic forces' share, which says little of a loosely held atom.", "The carriers' medians are weighted by the heat that each mode carries, and that of the free path needn't be the product of the other two. These medians follow whichever modes still carry the heat, so more scattering can raise them.", "Branches are counted from the lowest at each wavevector.", "The phonons' mesh has 2,025 wavevectors, and a listed mode's share of the heat is that of all its equivalent wavevectors together. The modes nearest Γ also stand for the longer waves that the mesh misses, so their shares, and those of the lowest frequencies, depend on the mesh.", "Tunnelling between branches is in the conductivity, and is left out of the shares of the heat and of the medians.", "An element's sites are numbered in the order in which the structure lists them.", "The heat capacity and the diffusivity too are the vibrations' alone.", "The supercells' electrons are smeared by 0.2 eV, which weakens any anomaly that comes from the Fermi surface.", "Wavevectors q are in the reciprocal axes of the conventional cell."], "values": {"conductivity_W_per_m_K": 1.8, "conductivity_by_axis_W_per_m_K": {"a": 2.0, "b": 2.0, "c": 1.2}, "isotopically_pure_conductivity_W_per_m_K": 1.8, "conductivity_in_100_nm_grains_W_per_m_K": 1.4, "conductivity_by_axis_within_one_100_nm_grain_W_per_m_K": {"a": 1.6, "b": 1.6, "c": 0.86}, "frequency_below_which_heat_is_carried_in_100_nm_grains_cm-1": {"50%": 53, "90%": 179}, "percent_of_heat_by_the_lowest_three_branches_in_100_nm_grains": 75, "lattice_thermal_diffusivity_mm2_per_s": 1.2, "isochoric_heat_capacity_MJ_per_m3_K": 1.5, "heat_carriers": {"median_free_path_nm": 23, "median_speed_km_per_s": 2.6, "median_lifetime_ps": 8.6, "percent_of_heat_capacity_that_carries_half_the_heat": 1.0}, "frequency_below_which_heat_is_carried_cm-1": {"50%": 49, "90%": 160}, "percent_of_heat_by_frequency_cm-1": {"0 to 20": 9, "20 to 40": 25, "40 to 60": 33, "60 to 80": 13, "80 to 100": 6, "100 to 120": 1, "120 to 140": 0, "140 to 160": 2, "160 to 180": 2, "180 to 200": 3, "over 200": 4}, "percent_of_heat_by_branch": {"1": 26, "2": 24, "3": 30, "4": 2, "5": 4, "6": 2, "7 to 18": 12}, "modes_that_carry_the_most_heat": [{"branch": 3, "at": "q = (1/15, 0, 0)", "equivalent_wavevectors": 4, "frequency_cm-1": 24, "speed_km_per_s": 4.9, "lifetime_ps": 33, "percent_of_heat": 4.6}, {"branch": 3, "at": "q = (1/15, 0, 1/9)", "equivalent_wavevectors": 8, "frequency_cm-1": 32, "speed_km_per_s": 4.7, "lifetime_ps": 12, "percent_of_heat": 2.5}, {"branch": 3, "at": "q = (1/15, 1/15, 1/9)", "equivalent_wavevectors": 8, "frequency_cm-1": 40, "speed_km_per_s": 4.6, "lifetime_ps": 14, "percent_of_heat": 2.5}, {"branch": 3, "at": "q = (2/15, 1/15, 1/9)", "equivalent_wavevectors": 16, "frequency_cm-1": 56, "speed_km_per_s": 4.1, "lifetime_ps": 9.0, "percent_of_heat": 2.2}, {"branch": 2, "at": "q = (1/15, 0, 1/9)", "equivalent_wavevectors": 8, "frequency_cm-1": 21, "speed_km_per_s": 3.0, "lifetime_ps": 23, "percent_of_heat": 2.1}, {"branch": 3, "at": "q = (0, 0, 1/9)", "equivalent_wavevectors": 2, "frequency_cm-1": 19, "speed_km_per_s": 3.9, "lifetime_ps": 47, "percent_of_heat": 2.0}, {"branch": 3, "at": "q = (1/15, 1/15, 0)", "equivalent_wavevectors": 4, "frequency_cm-1": 34, "speed_km_per_s": 4.7, "lifetime_ps": 16, "percent_of_heat": 1.7}, {"branch": 1, "at": "q = (1/15, 0, 0)", "equivalent_wavevectors": 4, "frequency_cm-1": 14, "speed_km_per_s": 2.9, "lifetime_ps": 34, "percent_of_heat": 1.7}], "heat_capacity_weighted_anharmonic_linewidth_percent_of_frequency": 3.8, "cubic_forces_at_classical_thermal_displacements_percent_of_harmonic": 25, "four_phonon_percent_of_heat_carrying_phonons_scattering": 8, "tunnelling_percent_of_conductivity": 8}, "structure": {"cell": {"a": 4.596, "c": 7.728}, "sites": [["Ba", "1a", 0, 0, 0], ["Sr", "1b", 0.5, 0.5, 0.3254], ["Mg", "2c", 0.5, 0, 0.6562], ["Si", "1a", 0, 0, 0.4457], ["Si", "1b", 0.5, 0.5, 0.863]], "relaxed_in": "r²SCAN", "starting_structure": "a calculated one from the Open Quantum Materials Database"}, "ground_state": {"method": "r²SCAN", "program": "dft", "energy_above_hull_meV_per_atom": 9, "magnetic_order": "none"}, "notes_on_the_results": {"notes": ["The conductivity would be 9% higher without four-phonon scattering, and 1% lower in the relaxation-time approximation.", "Our own correction for the longest sound waves, which phono3py's mesh samples poorly, gives 10% of the conductivity.", "The grains' walls are taken to scatter every phonon. The conductivity in grains includes 0.13 W/(m K) of tunnelling, which was calculated again with the walls' scattering added to the modes' widths. The values by axis within one grain include tunnelling.", "Tunnelling isn't calculated again for the mean values without four-phonon scattering and with one isotope of each element, but is held at 0.13 W/(m K).", "By the fitted force constants, the lowest optical mode at Γ is 87 cm⁻¹, moving the atoms mostly perpendicular to c, with 51% of its kinetic energy on Sr and 46% on Ba; and the lowest mode of the waves that double the cell, at Z, is 47 cm⁻¹, moving the atoms mostly perpendicular to c, with 59% of its kinetic energy on Ba, 18% on Si (10% on Si2) and 16% on Mg. A mode can be low because its atoms are heavy, so these shares needn't show which atom is held most loosely.", "A separate calculation of its harmonic spectrum, by frozen waves, found no imaginary mode at its own wavevectors."]}, "run_times": {"this_property": ["Drawing of randomly displaced supercells: 1 s on 4 vCPUs (AMD EPYC).", "r²SCAN single point, 160 runs: from 5 s (18 atoms, 36 k-points) to 58 s (30 atoms, 4×4×4 k-mesh) on 16 vCPUs, summing to 35 min.", "phono3py and FourPhonon, phonon Boltzmann transport with three-phonon scattering and randomly sampled four-phonon processes, after a fit of force constants to given forces (6 atoms, 2,025 three-phonon q-points): 4.3 min on 16 vCPUs (AMD EPYC).", "Together these used 10 vCPU-hours."]}}